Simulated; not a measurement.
{"property": "hyperfine couplings of a paramagnetic defect, as ESR and ENDOR would see them", "host": "monoclinic HfO₂", "formula": "HfO2", "defect": "F on a site of O next to Sc on a site of Hf", "symbol": "F_O–Sc_Hf", "charge": 1, "spin_S": "1/2", "lies_on": "site 2 of O's 2 kinds (3 Hf at a mean 2.08 Å in the crystal)", "method": "Every coupling is calculated by DFT, and not measured, in the plane-wave PAW program VASP 6.6.1 (a patched build), with the tensors as in Szász, Hornos, Marsman and Gali (Phys. Rev. B 88, 075202). Each is under its method's name: the screened hybrid HSE06; DD-PBE0, an unscreened hybrid with a share of 1/ε∞ = 0.22 of exact exchange (with ε∞ from r²SCAN in our DFT code); the meta-GGA r²SCAN; or the GGA PBEsol. With less exact exchange a trapped carrier tends to spread further. The cell has 144 sites, on r²SCAN's lattice from our DFT code, with the Γ point alone, a cutoff of 400 eV and the PAW files F, Hf_sv, O and Sc_sv. The starting structure and the spin came from an earlier search over sites, shapes and spins, in r²SCAN and HSE06 in our DFT code. HSE06 relaxed it at that spin, aiming at forces under 0.05 eV/Å. Each method was then made self-consistent at that one structure and spin, from HSE06's orbitals. The contact term includes VASP's perturbative term for the core's polarisation at F, O and Sc, which VASP finds with a GGA's potential in every method. It leaves out the frozen core's polarisation at Hf. No quadrupole coupling is given for Hf, as the field gradient there depends too much on the PAW file or on spin–orbit coupling. The calculation is scalar-relativistic, with no spin–orbit coupling, and so has no g shift and no orbital term. It has no vibrations either. Nuclear spins, moments and abundances are from EasySpin's table, after Stone (IAEA INDC(NDS)-0658 and 0650).", "lab_check": "For nuclei other than transition-metal guests' own, the method passed its check against 73 measured couplings of 45 centres: HSE06's median error in a coupling's size was 7%, with 65 within 30%. DD-PBE0's was 7%, r²SCAN's 10% and PBEsol's 19%. HSE06's median error in 16 measured quadrupole couplings' sizes was 8%, and 58 of 71 centres had the point group of their source's model. Signs weren't checked, and many of the measured values were read from abstracts or from others' tables. Another 8 measured centres have no finished calculation.", "known_error": "In tests in HSE06 on a few centres, the largest coupling of the atom with the most spin changed by up to 7% in a cell twice as large (5 centres, in SiC, AlN, Si₃N₄ and HfO₂), by up to 3% with a higher cutoff and finer grids (9 centres), and by under 1% when relaxed further (10). In the first two of those tests, weaker couplings changed by up to 11% and 6%. All of those were at the Γ point. For five more centres in smaller cells of InGaZnO₄, In₂O₃ and ZnO, three of them at a mean-value point, the higher cutoff and finer grids changed none by over 4%. In narrower gaps the spin reaches further, and the errors are larger: for Se⁺ in Si, in PBEsol, 512 sites on a mesh changed the nearest Si's coupling by about 20%, and a weaker one by over a factor of two. Each PAW file was tested on a few small radicals or free ions, against all-electron X2C in PySCF in the same functional, with the coupling's operator by our own code. Each isotope below has VASP's error in a for the worst test with s-like spin, and for the worst with pure p or d spin, whose a comes from polarisation alone, where there was such a test. Those errors are percentages of the all-electron HSE06 value, and a positive one lies on the side away from zero. With p or d spin, much of r²SCAN's and PBEsol's difference from HSE06 in a is this error in the core's treatment, so b and the atoms' spins compare the functionals more fairly. The field gradients weren't tested in that way. Quadrupole couplings of B, Zn, Ga, Ge and In may be somewhat off. Searching 61 defects again, with three times the random moves, found a lower state at 7 of their 183 stable charges (4%).", "definitions": "Couplings are for H = S·A·I, with the state's whole spin S, and include the sign of the isotope's magnetic moment. The isotropic part a is the contact term. The axial part b is half of the dipolar principal value of largest size, so an axial tensor has a + 2b along its axis and a − b across it. At g = 2, 28.0 MHz splits a line by 1 mT. Vzz is the electric field gradient's principal value of largest size, and η is |Vxx − Vyy|/|Vzz|. In the methods other than HSE06, b and Vzz are from the principal values whose axes lie nearest to HSE06's. An atom's spin is the net spin, in electrons, of all the space that is nearer to it than to any other atom, so a vacancy's is shared among its neighbours. The parts by angular momentum are those within its PAW sphere, which misses much of a diffuse orbital and can take in some of a neighbour's. Places are in Å from the defect's middle. They and the axes are in the Cartesian frame of the primitive cell below. A small v is a vacancy.", "structure_in_HSE06": {"in_words": "One Sc lies on a 7-fold site of Hf, with 6 O at 2.09 to 2.21 Å and 1 F at 2.19 Å. One F lies on a 3-fold site of O, with 2 Hf at 2.15 to 2.27 Å, 1 Sc at 2.19 Å and 4 O at 2.53 to 2.73 Å. Those two atoms are 2.19 Å apart.", "atoms_as_element_x_y_z_spin": ["Sc -0.72 -0.73 0.38 -0.01", "F 0.72 0.73 -0.38 0.01", "O -2.16 0.44 1.33 0.00", "O -1.65 -2.26 1.54 0.01", "O -1.23 -2.18 -1.10 0.00", "Hf 2.46 1.95 -0.10 0.00", "O 0.23 -0.01 2.18 0.01", "O 1.12 -1.84 0.61 0.83", "O -1.61 0.38 -1.31 0.00", "Hf -0.13 1.49 -2.35 0.00", "O 1.61 2.53 -1.95 0.00", "O 1.07 -0.02 -2.99 0.00", "O 2.99 0.41 1.28 0.01", "O 1.18 3.34 0.62 0.00", "O 3.44 0.35 -1.31 0.00"]}, "spin_on_all_atoms_by_element": {"HSE06": {"F": 0.01, "Hf": -0.03, "O": 1.03, "Sc": -0.01}, "DD-PBE0": {"F": 0.01, "Hf": -0.03, "O": 1.03, "Sc": -0.01}, "r²SCAN": {"F": 0.01, "Hf": -0.04, "O": 1.05, "Sc": -0.01}, "PBEsol": {"F": 0.01, "Hf": -0.05, "O": 1.04, "Sc": -0.01}}, "isotopes": {"¹⁹F": {"I": "1/2", "γ/2π_MHz/T": 40.078, "natural_abundance_percent": 100.0, "tests_on_radicals": {"with s-like spin": {"all_electron_a_in_HSE06_MHz": 999, "VASP's_error_percent": {"HSE06": -1, "r²SCAN": 7, "PBEsol": 0}}, "with pure p spin": {"all_electron_a_in_HSE06_MHz": 153, "VASP's_error_percent": {"HSE06": 32, "r²SCAN": 205, "PBEsol": 59}}, "VASP's_error_in_b_in_HSE06_percent": 1}}, "⁴⁵Sc": {"I": "7/2", "γ/2π_MHz/T": 10.359, "Q_barn": -0.22, "natural_abundance_percent": 100.0, "tests_on_radicals": {"with pure d spin": {"all_electron_a_in_HSE06_MHz": -230, "VASP's_error_percent": {"HSE06": 3, "r²SCAN": -24, "PBEsol": 4}}, "with s-like spin": {"all_electron_a_in_HSE06_MHz": 1569, "VASP's_error_percent": {"HSE06": -4, "r²SCAN": 1, "PBEsol": -4}}, "VASP's_error_in_b_in_HSE06_percent": 13}}, "¹⁷O": {"I": "5/2", "γ/2π_MHz/T": -5.774, "Q_barn": -0.0256, "natural_abundance_percent": 0.038, "tests_on_radicals": {"with s-like spin": {"all_electron_a_in_HSE06_MHz": -275, "VASP's_error_percent": {"HSE06": 3, "r²SCAN": 15, "PBEsol": 6}}, "with pure p spin": {"all_electron_a_in_HSE06_MHz": -58.8, "VASP's_error_percent": {"HSE06": 5, "r²SCAN": 69, "PBEsol": 19}}, "VASP's_error_in_b_in_HSE06_percent": 2}}, "¹⁷⁷Hf": {"I": "7/2", "γ/2π_MHz/T": 1.728, "Q_barn": 3.37, "natural_abundance_percent": 18.6, "tests_on_radicals": {"with pure d spin": "none", "with s-like spin": {"all_electron_a_in_HSE06_MHz": 511, "VASP's_error_percent": {"HSE06": 10, "r²SCAN": 10, "PBEsol": 12}}, "VASP's_error_in_b_in_HSE06_percent": -7}}}, "about_the_shells": "No symmetry was imposed on the runs. The approximate point group has those of the crystal's operations that keep the nearby atoms within 0.07 Å (0.2 Å in a flexible network, if its bonds match), and the main spins and their couplings within 15%, in HSE06 or on a mesh if one was run. Spins and tensors are averaged over it, since the supercell and its k-point often have less symmetry than the defect. Where they split like nuclei by more than that, the group found is too low. A shell is the nuclei of one element that lie about as far from the defect's middle and whose principal values match within about 5% of the largest, by symmetry or by chance. Its values are their mean, and its place, neighbours and axis are those of one of them. Only the defect's own atoms, those with the most spin and the most strongly coupled are given, and none that lies nearly as close to the defect's image in the next cell. The values are for one frozen structure, whose spin can be gathered on fewer atoms than ESR finds. A real centre that hops or tunnels between like distortions shows their average, and one on another of the host's sites may differ.", "approximate_point_group": "C1", "shells": [{"nucleus": "¹⁹F", "count": 1, "role": "the defect's own", "place_Å": "0.72 0.73 -0.38", "from_the_nearest_atom_with_the_most_spin_Å": 2.78, "neighbours": "2 Hf at 2.15 to 2.27 Å and 1 Sc at 2.19 Å", "spin_on_each_atom": {"HSE06": 0.006, "DD-PBE0": 0.006, "r²SCAN": 0.006, "PBEsol": 0.006}, "spin_in_its_sphere_in_HSE06": {"p": 0.005}, "isotropic_a_MHz": {"HSE06": 11.7, "DD-PBE0": 9.98, "r²SCAN": 9.57, "PBEsol": 2.16}, "core's_part_of_a_in_HSE06_MHz": -8.12, "axial_b_MHz": {"HSE06": 14.1, "DD-PBE0": 14.2, "r²SCAN": 14.2, "PBEsol": 12.4}, "principal_values_in_HSE06_MHz": [39.8, -2.65, -2.12], "axis_of_b_in_HSE06": "-0.20 0.97 -0.12"}, {"nucleus": "⁴⁵Sc", "count": 1, "role": "the defect's own", "place_Å": "-0.72 -0.73 0.38", "from_the_nearest_atom_with_the_most_spin_Å": 2.16, "neighbours": "6 O at 2.09 to 2.21 Å and 1 F at 2.19 Å", "spin_on_each_atom": {"HSE06": -0.006, "DD-PBE0": -0.006, "r²SCAN": -0.007, "PBEsol": -0.005}, "spin_in_its_sphere_in_HSE06": {"s": -0.001, "p": -0.002, "d": -0.007}, "isotropic_a_MHz": {"HSE06": -11.9, "DD-PBE0": -11.5, "r²SCAN": -12.1, "PBEsol": -6.84}, "core's_part_of_a_in_HSE06_MHz": 0.98, "axial_b_MHz": {"HSE06": 0.31, "DD-PBE0": 0.3, "r²SCAN": 0.24, "PBEsol": 0.15}, "principal_values_in_HSE06_MHz": [-12.5, -11.9, -11.3], "quadrupole_coupling_eQVzz/h_MHz": {"HSE06": -16.6, "DD-PBE0": -16.7, "r²SCAN": -17.1, "PBEsol": -17.4}, "η_in_HSE06": 0.52}, {"nucleus": "¹⁷O", "count": 1, "role": "the one with the most spin in HSE06", "place_Å": "1.12 -1.84 0.61", "neighbours": "1 Sc at 2.16 Å and 2 Hf at 2.17 to 2.23 Å", "spin_on_each_atom": {"HSE06": 0.826, "DD-PBE0": 0.805, "r²SCAN": 0.666, "PBEsol": 0.466}, "spin_in_its_sphere_in_HSE06": {"s": 0.011, "p": 0.655}, "isotropic_a_MHz": {"HSE06": -43.7, "DD-PBE0": -41.1, "r²SCAN": -76.7, "PBEsol": -16.4}, "core's_part_of_a_in_HSE06_MHz": 103, "axial_b_MHz": {"HSE06": -121, "DD-PBE0": -119, "r²SCAN": -99.3, "PBEsol": -67.1}, "principal_values_in_HSE06_MHz": [-287, 78.1, 77.5], "axis_of_b_in_HSE06": "0.52 0.69 -0.51", "quadrupole_coupling_eQVzz/h_MHz": {"HSE06": -14.7, "DD-PBE0": -14.3, "r²SCAN": -11.6, "PBEsol": -7.41}, "η_in_HSE06": 0.12}, {"nucleus": "¹⁷O", "count": 1, "place_Å": "0.75 -2.62 3.16", "from_the_nearest_atom_with_the_most_spin_Å": 2.69, "neighbours": "3 Hf at 2.04 to 2.19 Å", "spin_on_each_atom": {"HSE06": 0.063, "DD-PBE0": 0.068, "r²SCAN": 0.085, "PBEsol": 0.086}, "spin_in_its_sphere_in_HSE06": {"s": 0.002, "p": 0.058}, "isotropic_a_MHz": {"HSE06": -11.7, "DD-PBE0": -11.3, "r²SCAN": -15.2, "PBEsol": -7.1}, "core's_part_of_a_in_HSE06_MHz": 9.33, "axial_b_MHz": {"HSE06": -11.1, "DD-PBE0": -11.8, "r²SCAN": -14.1, "PBEsol": -13.3}, "principal_values_in_HSE06_MHz": [-34.0, -0.88, -0.4], "axis_of_b_in_HSE06": "-0.20 0.10 0.98", "quadrupole_coupling_eQVzz/h_MHz": {"HSE06": -1.61, "DD-PBE0": -1.66, "r²SCAN": -1.75, "PBEsol": -1.49}, "η_in_HSE06": 0.87}, {"nucleus": "¹⁷O", "count": 1, "place_Å": "0.65 -4.33 -0.35", "from_the_nearest_atom_with_the_most_spin_Å": 2.71, "neighbours": "3 Hf at 2.04 to 2.15 Å", "spin_on_each_atom": {"HSE06": 0.052, "DD-PBE0": 0.057, "r²SCAN": 0.077, "PBEsol": 0.081}, "spin_in_its_sphere_in_HSE06": {"s": 0.001, "p": 0.047}, "isotropic_a_MHz": {"HSE06": -8.3, "DD-PBE0": -8.04, "r²SCAN": -12.6, "PBEsol": -5.87}, "core's_part_of_a_in_HSE06_MHz": 7.62, "axial_b_MHz": {"HSE06": -9.1, "DD-PBE0": -9.88, "r²SCAN": -12.8, "PBEsol": -12.6}, "principal_values_in_HSE06_MHz": [-26.5, 0.88, 0.7], "axis_of_b_in_HSE06": "-0.20 0.81 0.55", "quadrupole_coupling_eQVzz/h_MHz": {"HSE06": 0.84, "DD-PBE0": 0.88, "r²SCAN": 1.03, "PBEsol": 0.98}, "η_in_HSE06": 0.74}, {"nucleus": "¹⁷⁷Hf", "count": 1, "place_Å": "2.44 -3.37 -0.15", "from_the_nearest_atom_with_the_most_spin_Å": 2.17, "neighbours": "7 O at 2.04 to 2.23 Å", "spin_on_each_atom": {"HSE06": -0.013, "DD-PBE0": -0.013, "r²SCAN": -0.015, "PBEsol": -0.011}, "spin_in_its_sphere_in_HSE06": {"s": -0.001, "p": -0.001, "d": -0.013}, "isotropic_a_MHz": {"HSE06": -17.5, "DD-PBE0": -17.2, "r²SCAN": -16.8, "PBEsol": -12.5}, "axial_b_MHz": {"HSE06": -0.81, "DD-PBE0": -0.78, "r²SCAN": -0.6, "PBEsol": -0.34}, "principal_values_in_HSE06_MHz": [-19.2, -17.1, -16.3], "axis_of_b_in_HSE06": "-0.62 0.68 0.39"}, {"nucleus": "¹⁷O", "count": 1, "place_Å": "1.62 -2.60 -1.95", "from_the_nearest_atom_with_the_most_spin_Å": 2.72, "neighbours": "3 Hf at 2.05 to 2.12 Å", "spin_on_each_atom": {"HSE06": 0.036, "DD-PBE0": 0.041, "r²SCAN": 0.063, "PBEsol": 0.07}, "spin_in_its_sphere_in_HSE06": {"s": 0.001, "p": 0.034}, "isotropic_a_MHz": {"HSE06": -4.29, "DD-PBE0": -4.12, "r²SCAN": -8.29, "PBEsol": -3.18}, "core's_part_of_a_in_HSE06_MHz": 5.52, "axial_b_MHz": {"HSE06": -6.64, "DD-PBE0": -7.29, "r²SCAN": -10.5, "PBEsol": -11.1}, "principal_values_in_HSE06_MHz": [-17.6, 2.55, 2.16], "axis_of_b_in_HSE06": "-0.31 0.65 0.70", "quadrupole_coupling_eQVzz/h_MHz": {"HSE06": 0.66, "DD-PBE0": 0.69, "r²SCAN": 0.89, "PBEsol": 0.92}, "η_in_HSE06": 0.88}, {"nucleus": "¹⁷⁷Hf", "count": 1, "place_Å": "1.93 -1.08 2.54", "from_the_nearest_atom_with_the_most_spin_Å": 2.23, "neighbours": "7 O at 2.04 to 2.23 Å", "spin_on_each_atom": {"HSE06": -0.013, "DD-PBE0": -0.013, "r²SCAN": -0.013, "PBEsol": -0.009}, "spin_in_its_sphere_in_HSE06": {"p": -0.001, "d": -0.012}, "isotropic_a_MHz": {"HSE06": -14.5, "DD-PBE0": -14.2, "r²SCAN": -14.0, "PBEsol": -11.0}, "axial_b_MHz": {"HSE06": -0.64, "DD-PBE0": -0.62, "r²SCAN": -0.54, "PBEsol": -0.32}, "principal_values_in_HSE06_MHz": [-15.8, -14.3, -13.4], "axis_of_b_in_HSE06": "0.37 0.50 0.78"}], "agreement_between_methods": {"about": "Each is against HSE06. The overlap is 1 − Σ|s − s′|/Σ(|s| + |s′|) over all atoms, and is 1 where their spins are the same. The counts and the mean are over the shells above that have a principal value of 5 MHz or more in HSE06, and the mean is of the changes' sizes, in the principal value whose axis lies nearest to that of HSE06's largest. DD-PBE0 has nearly HSE06's share of exact exchange in this host, so their agreement is little test.", "DD-PBE0": {"overlap_of_the_atoms'_spins": 0.98, "shells_with_the_same_sign_of_a": "8 of 8", "same_strongest_shell": true, "mean_change_in_the_largest_principal_value_percent": 4}, "r²SCAN": {"overlap_of_the_atoms'_spins": 0.84, "shells_with_the_same_sign_of_a": "8 of 8", "same_strongest_shell": true, "mean_change_in_the_largest_principal_value_percent": 20}, "PBEsol": {"overlap_of_the_atoms'_spins": 0.65, "shells_with_the_same_sign_of_a": "8 of 8", "same_strongest_shell": true, "mean_change_in_the_largest_principal_value_percent": 30}}, "host_crystal": {"space_group": "P2_1/c", "primitive_cell_Å": ["5.1136 0.0000 -0.0068", "0.0000 5.1816 0.0000", "-0.8647 0.0000 5.2237"], "supercell_matrix": [[-1, 2, -1], [1, 2, 1], [2, -1, -1]], "nearest_image_Å": 12.4}, "run_times": ["a rough start in PBEsol or PBEsol+U, an HSE06 relaxation, and the couplings in HSE06 and then in the three other methods, in VASP (144 atoms): 7,875 s on 16 vCPUs (AMD EPYC)."]}